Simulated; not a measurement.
{"formula": "Na2SrOsCl8", "space_group": "P2/m", "property": "Bader charges", "method": {"name": "r²SCAN+rVV10, with Bader's analysis of the density", "program": "our DFT code", "known_error": "In our tests on over 100 crystals, our DFT code's and VASP's mean charges of an element differed by 0.01 e in the median, and by about 0.3 e at most, in perchlorates, where our DFT code's match a calculation with all the electrons."}, "notes": ["Sites are numbered by element in the order of the structure's list, and are given only where an element's atoms differ by 0.05 e or more.", "A Bader charge is not an oxidation state: in a salt it's usually smaller, and in an alloy it also counts how the atoms share the space.", "Our own script averages the atoms' charges, and gives any maximum of the density on a bond between two like atoms of a non-metal or metalloid to those atoms.", "The values leave out spin–orbit coupling.", "The remaining notes are on the crystal's structure and ground state.", "Without a U, the gap in r²SCAN+rVV10 of a compound with moments on an open d shell can be several times too narrow.", "With spin–orbit coupling a gap in r²SCAN+rVV10 is usually too narrow, so it needn't be nearer the real one than the gap without.", "The magnetic orders were compared without spin–orbit coupling, which is strong on Os, and can change which is lowest.", "r²SCAN+rVV10 can choose the wrong magnetic order, or give one to a crystal that really has none."], "caution": "The crystal's structure or ground state is in some doubt; see the notes after the results.", "structure": {"cell": {"a": 6.162, "b": 8.193, "c": 6.221, "beta": 90.14}, "sites": [["Na", "2i", 0, 0.2496, 0], ["Sr", "1g", 0.5, 0, 0.5], ["Os", "1h", 0.5, 0.5, 0.5], ["Cl", "2m", 0.2325, 0, 0.855], ["Cl", "2n", 0.2893, 0.5, 0.8066], ["Cl", "4o", 0.2732, 0.2973, 0.3511]], "relaxed_in": "r²SCAN+rVV10", "starting_structure": "a calculated one from the Alexandria database"}, "values": {"mean_charges_e": {"Na": 0.89, "Sr": 1.64, "Os": 1.54, "Cl": -0.62}, "charges_of_unlike_sites_e": {"Cl1": -0.83, "Cl2": -0.5, "Cl3": -0.57}, "mean_basin_volumes_Å3": {"Na": 9.4, "Sr": 19.4, "Os": 13.8, "Cl": 32.4}}, "ground_state": {"method": "r²SCAN+rVV10", "program": "our DFT code", "energy_above_hull_meV_per_atom": 84, "magnetic_order": "antiferromagnetic"}, "notes_on_the_results": {"notes": ["The remaining notes are on the crystal's structure and ground state.", "By the formula's charges, its Os has four 5d electrons, and in an octahedron spin–orbit coupling usually leaves such an ion with no moment (J = 0). So the real crystal may well have no moments on Os, and no order of them. In our tests K₂OsBr₆ and Ba₂YIrO₆ kept their moments even with the coupling, though both are really non-magnetic (Warzanowski et al., doi:10.1103/PhysRevB.108.125120, 2023; and Hammerath et al., arXiv:1707.06027, 2017)."]}, "run_times": {"this_property": ["Our DFT code, r²SCAN+rVV10 single point with Bader charges (24 atoms, 75 k-points, spin-polarised): 57 s on 16 vCPUs (Intel Xeon)."]}}